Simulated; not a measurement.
{"formula": "Y3NiPt2Zn3", "space_group": "P-62m", "property": "electric field gradients and quadrupole couplings", "method": {"name": "r²SCAN", "program": "our DFT code", "known_error": "These runs use's own PAW data, which differ from the ground state's."}, "notes": ["The gradients are for atoms at rest. Vzz is the tensor's principal value of largest size. A coupling is the size of eQVzz/h, for the isotope's tabulated quadrupole moment Q (Stone, IAEA, INDC(NDS)-0833, 2021).", "Spin–orbit coupling is left out, which can move the gradients at and beside Pt. In our tests it moved some heavy elements' by next to nothing, and Bi's in Bi₂Se₃ by over half.", "We haven't compared a gradient at Pt with measurement, so the known error doesn't cover it."], "caution": "Some of these results are doubtful; see the notes after them.", "structure": {"cell": {"a": 7.157, "c": 3.826}, "sites": [["Y", "3f", 0.4032, 0, 0], ["Ni", "1a", 0, 0, 0], ["Pt", "2d", "1/3", "2/3", 0.5], ["Zn", "3g", 0.7684, 0, 0.5]], "relaxed_in": "r²SCAN", "starting_structure": "a guess, made by putting other elements into another crystal's structure, and relaxing or resizing it with learned potentials"}, "values": {"sites": {"Y": {"Vzz_1e21_V_per_m2": 2.23, "asymmetry": 0.9}, "Ni": {"Vzz_1e21_V_per_m2": 1.13, "asymmetry": 0.0, "isotope": "61Ni", "quadrupole_coupling_size_MHz": 4.42, "highest_NQR_line_MHz": 2.21}, "Pt": {"Vzz_1e21_V_per_m2": 25.1, "asymmetry": 0.0, "Vzz_axis": "along c"}, "Zn": {"Vzz_1e21_V_per_m2": 2.4, "asymmetry": 0.18, "isotope": "67Zn", "quadrupole_coupling_size_MHz": 7.09, "highest_NQR_line_MHz": 2.11}}}, "ground_state": {"method": "r²SCAN", "program": "our DFT code", "energy_above_hull_meV_per_atom": 0, "magnetic_order": "none"}, "notes_on_the_results": {"notes": ["By Löwdin's projections in our DFT code, Pt's d orbitals hold 9.12 electrons, and dxy + dx²−y² − (dxz + dyz)/2 − dz² is +0.03, with z along the axis of Vzz. These counts move charge from anions to cations, so they compare only between sites with like neighbours, and to about 0.03 electron. A positive imbalance makes Vzz more positive, but uneven p orbitals, which aren't counted, often outweigh it.", "The gradient at Pt is what is left of large parts that cancel.", "The gradient at Ni is less sure than the known error says. In our repeats of gradients over 0.3 × 10²¹ V/m² that passed our other checks, our DFT code's and VASP's sizes differed by over a quarter at 17 of 48 sites of Ni, against 4% of the sites of most other elements.", "At Y, Ni and Zn, a coarser mesh of k-points may change the gradient by up to a quarter, or by 0.04 × 10²¹ V/m² where it is small.", "Where the asymmetry is near 1, Vzz's sign and axis say little."]}, "run_times": {"this_property": ["Our DFT code, r²SCAN single point with electric field gradients (9 atoms, 3,024 k-points): 69 s on 4 vCPUs (Intel Xeon).", "Our DFT code, r²SCAN single point with electric field gradients on a coarser k-mesh as a check (9 atoms, 1,377 k-points): 67 s on 4 vCPUs (Intel Xeon).", "Our DFT code, r²SCAN single point (9 atoms, 637 k-points): 34 s on 4 vCPUs (AMD EPYC).", "Together these used 11 vCPU-minutes."]}}